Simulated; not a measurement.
{"material": "amorphous C₆₃H₁₈Si₁₃N₆ at 2.643 g/cm³", "nominal_atomic_percent": {"C": 63.0, "H": 18.0, "N": 6.0, "Si": 13.0}, "how_its_cells_were_made": "Learned potentials (NEPs) cooled 6 melts of about 115 atoms (starting temperature 4000 K) at 8.8 to 35 K/ps, at the stated density. Of several coolings of each, the amorphous one of lowest energy was annealed by the learned potential PET-MAD. The amorphous ones were 6 from NEP89. VASP, in r²SCAN+rVV10 without spin, then relaxed each glass's atoms at 0 K. Springs hindered gas molecules from forming while it was hot. The density is an input. So fast a quench leaves far more dangling bonds than a real film has, and the composition may really crystallise or unmix.", "cell": "Number 2 of 6. One cell's values scatter about the glass's.", "atoms_in_the_cell": {"C": 73, "H": 21, "N": 7, "Si": 15}, "structure": {"method": "A learned potential's quench, last relaxed in r²SCAN+rVV10 by our DFT code.", "cubic_cell_side_angstrom": 9.621, "positions_angstrom": {"C": [[7.79, 6.64, 5.82], [3.23, 4.65, 4.14], [4.44, 0.89, 2.87], [0.85, 9.03, 0.05], [5.98, 0.3, 4.71], [0.21, 4.09, 0.17], [1.63, 3.2, 3.18], [0.73, 9.28, 7.16], [5.24, 4.95, 0.48], [3.46, 9.1, 7.09], [4.55, 0.4, 5.15], [4.27, 3.93, 0.59], [3.71, 1.03, 4.09], [4.45, 0.17, 0.58], [8.62, 8.02, 3.85], [4.16, 0.76, 6.6], [4.71, 6.24, 5.87], [5.22, 8.6, 4.85], [2.47, 2.87, 2.15], [0.22, 6.67, 9.57], [6.4, 2.24, 3.09], [3.61, 6.06, 4.78], [4.38, 8.46, 8.16], [5.02, 7.89, 3.56], [2.12, 6.68, 4.83], [8.29, 8.31, 8.5], [7.59, 5.87, 3.45], [3.85, 0.9, 1.63], [3.61, 8.79, 9.48], [5.72, 9.26, 8.2], [6.43, 2.99, 4.4], [2.6, 4.66, 7.99], [4.37, 5.88, 2.51], [4.25, 3.05, 9.03], [0.85, 8.32, 6.0], [7.01, 9.57, 0.86], [2.2, 9.11, 9.04], [5.92, 0.78, 3.2], [5.48, 0.95, 7.38], [8.02, 6.95, 4.39], [7.6, 8.36, 0.21], [7.17, 7.14, 0.57], [6.05, 7.11, 1.46], [2.77, 5.98, 8.19], [1.39, 8.79, 2.77], [7.89, 5.99, 9.5], [9.51, 5.46, 2.08], [7.11, 8.69, 7.46], [3.66, 4.75, 2.75], [7.64, 3.54, 4.78], [2.14, 9.27, 7.73], [3.78, 3.76, 7.69], [5.78, 0.26, 0.02], [4.3, 6.73, 3.6], [0.89, 6.26, 2.65], [8.64, 3.7, 3.77], [6.66, 9.36, 2.33], [8.82, 6.84, 8.49], [8.65, 4.86, 3.08], [0.74, 7.69, 0.69], [1.34, 5.85, 3.89], [9.5, 9.21, 8.47], [3.46, 3.83, 1.75], [5.21, 6.0, 1.43], [1.1, 7.54, 2.02], [5.33, 3.21, 5.21], [2.48, 1.55, 1.44], [5.86, 8.1, 2.43], [1.74, 4.43, 4.12], [9.28, 5.49, 0.62], [6.73, 7.43, 6.66], [5.48, 7.45, 5.84], [1.24, 6.98, 6.03]], "H": [[7.73, 0.75, 0.81], [1.92, 6.59, 8.47], [1.12, 3.96, 0.76], [6.52, 6.7, 7.47], [7.4, 2.22, 2.68], [7.3, 5.67, 5.77], [6.73, 5.32, 3.84], [1.37, 4.09, 5.1], [9.51, 1.77, 9.16], [3.56, 2.22, 9.16], [2.47, 8.9, 2.93], [8.68, 7.92, 2.77], [7.32, 6.33, 2.53], [5.79, 2.77, 2.35], [3.32, 8.45, 6.23], [7.61, 9.27, 2.85], [9.05, 0.57, 8.57], [2.31, 7.67, 4.43], [2.66, 0.74, 4.06], [2.39, 1.79, 0.38], [3.56, 7.93, 0.56]], "N": [[1.37, 2.35, 7.27], [6.64, 4.21, 7.43], [0.27, 1.12, 4.72], [9.37, 4.47, 6.93], [8.25, 1.83, 6.81], [9.28, 1.61, 1.93], [7.19, 2.92, 0.01]], "Si": [[6.74, 4.58, 9.11], [4.49, 6.58, 8.0], [3.03, 2.34, 6.7], [6.99, 0.69, 6.36], [5.83, 2.03, 8.89], [0.1, 2.3, 3.47], [9.33, 6.2, 6.78], [0.25, 1.33, 6.45], [8.82, 2.59, 0.52], [7.97, 3.55, 6.54], [0.43, 9.03, 4.37], [0.93, 3.87, 8.01], [5.17, 4.44, 6.56], [3.67, 2.87, 4.66], [0.95, 0.51, 1.55]]}}, "density": {"method": "It's an input.", "g_per_cm3": 2.64}, "pressure": {"method": "The static pressure at that density, in r²SCAN+rVV10 by our DFT code.", "known_error": "It was within 1.5 GPa of VASP's in 19 films. It depends on the quench, and isn't a prediction of a deposited film's stress.", "gpa": 8.6}, "thermal_conductivity": {"method": "Calculated by the harmonic theory of Allen and Feldman, in r²SCAN+rVV10 without spin, by our plane-wave PAW DFT code. That relaxed the cell's atoms again at its volume, to 0.003 eV/Å, and found its force constants by perturbation theory, at 500 eV and the k-point (¼, ¼, ¼). They were interpolated to 4×4×4 wavevectors. The long-ranged forces of the Born charges are left out in this cell, where the filled and empty levels at that k-point, which may be a defect's, lie within 0.5 eV, and the levels there are smeared by 0.05 eV. A mode's diffusivity sums its couplings to the others by the heat flux, and we gave that sum's delta function a Gaussian's standard deviation of 2.4 meV, which is four spacings of the lower half of the modes. The modes have Bose–Einstein statistics, and the structure is frozen at every temperature. Anharmonicity, the long free paths of sound waves, any electrons' heat and a film's interfaces are left out.", "known_error": "It failed its check, and can read far too low. For 17 films of silicon nitride, silicon and carbon at room temperature, it gave a median 0.7 of the measured value, and 0.4 to 1.0 for eight in ten. It told them apart no better than one constant does. Hydrogenated silicon came out at a third of the measured value, and a bulk diamond-like carbon at under a tenth. Three carbon films read 0.8 to 1.5 at room temperature, and 0.4 to 0.9 at 100 K.", "cautions": ["Some of these results are doubtful; see the notes after them."], "at_300_k_w_per_m_k": 1.32, "along_x_y_and_z_at_300_k_w_per_m_k": [1.19, 1.46, 1.32], "by_temperature_w_per_m_k": {"100 K": 0.423, "150 K": 0.719, "200 K": 0.968, "250 K": 1.17, "300 K": 1.32, "400 K": 1.54, "500 K": 1.67, "600 K": 1.76}, "notes_on_the_results": {"cautions": ["In this cell, halving or doubling the Gaussian changes the value at 100 K by 20%."]}}, "run_times": ["r²SCAN+rVV10 relaxation, perturbation theory and Allen–Feldman sums in our DFT code (116 atoms): 418 s on 16 vCPUs (AMD EPYC)."]}